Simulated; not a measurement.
{"material": "amorphous Zr₀.₈Si₀.₂O₂ on InP", "family": "amorphous insulators on silicon, germanium and other cubic channels", "design": {"channel": "InP", "host": "Zr", "guest": "Si", "share": 0.2, "nitrogen": 0}, "what": "one periodic stack of amorphous Zr₀.₈Si₀.₂O₂ and InP(001), with two interfaces", "formula": "In48Zr36O102P40Si9", "method": "A stack is periodic, with two abrupt interfaces on InP(001), and has no native oxide, interlayer, hydrogen or fixed charge. Both of the channel's faces end in In. The insulator has just enough extra anions to take the electrons of the faces' cut bonds. The insulator was melted and quenched between the faces by the learned potential PET-MAD, with every mass set to 25 u, under restraints that keep the channel whole, its back bonds free of anions, the anions apart and the film unpolarised. Then r²SCAN relaxed it for up to about eight steps at one k-point, with the channel's inner planes held, and lined up the two sides by the potentials at their atoms. The insulator's edges are medians over 6 cells of the glass alone, which PET-MAD quenched and r²SCAN relaxed. They are from PBE0 with 1/ε∞ of exact exchange, in one snapshot of PET-MAD's zero-point and 300 K vibrations. The channel's edges are HSE06's at r²SCAN's lattice, with the valence edge raised as spin–orbit coupling raises r²SCAN's. The code is our DFT code, but for the channel's lattice and spin–orbit shift and the glass's ε∞, which are VASP's.", "check_against_measurements": {"summary": "This method failed its check, against internal photoemission from one group on 12 channels and photoemission from seven groups on silicon. Between channels, a change in the insulator's conduction edge over the channel's valence edge was 0.68 eV off (root mean square), where 0.5 was allowed and predicting no change gives 0.70. A change of insulator was 0.69 eV off for electrons, against 0.64, and 0.87 for holes, against 0.92. Without silica, both were about twice as far off as predicting no change. Against internal photoemission, the conduction edges of insulators other than silica lay 0.5 eV too low on silicon, on average, and 0.5 eV too high on germanium. Barriers for holes were 0.7 eV too high on average, and Al₂O₃'s and HfO₂'s on silicon 0.9 to 2.3 eV too high. Nine of the alloy channels weren't compared, SiGe among them. The channel's gap, which the barrier for electrons subtracts, is unchecked, as are the density, the permittivity and the bonds.", "properties": {}}, "caveats": ["The potential feels no long-range field, and it sets where the ions near the interface end up, and so the interface's dipole. Melting eight pairs again in r²SCAN moved their mean barriers by up to 0.7 eV, and the standard errors leave that out.", "A stack has a gap if r²SCAN gives it over 0.3 eV at its one k-point. The others are averaged in, and the mean is unsound if they are the majority.", "By our own rule, a cell is partly crystallised if its cations' strongest Bragg peak is over half a perfect crystal's. Glassy ones have 0.15 to 0.4 of it, and some lie between.", "The hybrid's gaps of these glasses can miss those of real films by about 2 eV either way. Silica's is 9.9 eV against a measured 8.9 (Afanas'ev and Stesmans, 2000)."], "this_stack": {"electron_barrier_ev": 2.439, "hole_barrier_ev": 2.332, "r2scan_gap_at_one_k_point_ev": 1.796}, "mean_of_all_stacks": {"electron_barrier_ev": 2.471, "hole_barrier_ev": 2.301, "percent_with_a_gap": 100.0}, "partly_crystallised": false, "strongest_bragg_peak_of_the_cations": 0.205, "mean_atom_of_the_channel_faces": {"bonds_to_insulator_anions": 2.375, "bonds_to_insulator_cations": 0.25, "bonds_along_the_face": 0.0, "share_with_under_four_bonds": 0.0}, "largest_force_left_ev_angstrom": 0.133, "quench_ps": 13.8, "structure_from_learned_potential": {"lattice_angstrom": [[11.81, 0.0, 0.0], [0.0, 11.81, 0.0], [0.0, 0.0, 31.119]], "sites_fractional": [["In", 0.0211, 0.0111, 0.4726], ["In", 0.2692, 0.2624, 0.4778], ["In", 0.0109, 0.5176, 0.4836], ["In", 0.2348, 0.7371, 0.4766], ["In", 0.5369, 0.0337, 0.4748], ["In", 0.7439, 0.2603, 0.4671], ["In", 0.4841, 0.4929, 0.4701], ["In", 0.7084, 0.7336, 0.4838], ["P", 0.1271, 0.3814, 0.4338], ["P", 0.3869, 0.1333, 0.4272], ["P", 0.1279, 0.8714, 0.4256], ["P", 0.3705, 0.631, 0.4257], ["P", 0.6193, 0.3793, 0.4218], ["P", 0.8804, 0.1276, 0.4284], ["P", 0.6327, 0.8801, 0.4297], ["P", 0.8708, 0.6324, 0.435], ["In", 0.0053, 0.2559, 0.3816], ["In", 0.256, 0.0033, 0.3814], ["In", 0.9962, 0.7475, 0.3815], ["In", 0.2483, 0.5005, 0.3803], ["In", 0.5011, 0.2508, 0.3766], ["In", 0.7562, 0.0022, 0.38], ["In", 0.502, 0.7552, 0.3804], ["In", 0.7566, 0.507, 0.3814], ["P", 0.125, 0.125, 0.3321], ["P", 0.375, 0.375, 0.3321], ["P", 0.125, 0.625, 0.3321], ["P", 0.375, 0.875, 0.3321], ["P", 0.625, 0.125, 0.3321], ["P", 0.875, 0.375, 0.3321], ["P", 0.625, 0.625, 0.3321], ["P", 0.875, 0.875, 0.3321], ["In", 0.0, 0.0, 0.2846], ["In", 0.25, 0.25, 0.2846], ["In", 0.0, 0.5, 0.2846], ["In", 0.25, 0.75, 0.2846], ["In", 0.5, 0.0, 0.2846], ["In", 0.75, 0.25, 0.2846], ["In", 0.5, 0.5, 0.2846], ["In", 0.75, 0.75, 0.2846], ["P", 0.125, 0.375, 0.2372], ["P", 0.375, 0.125, 0.2372], ["P", 0.125, 0.875, 0.2372], ["P", 0.375, 0.625, 0.2372], ["P", 0.625, 0.375, 0.2372], ["P", 0.875, 0.125, 0.2372], ["P", 0.625, 0.875, 0.2372], ["P", 0.875, 0.625, 0.2372], ["In", 0.0, 0.25, 0.1898], ["In", 0.25, 0.0, 0.1898], ["In", 0.0, 0.75, 0.1898], ["In", 0.25, 0.5, 0.1898], ["In", 0.5, 0.25, 0.1898], ["In", 0.75, 0.0, 0.1898], ["In", 0.5, 0.75, 0.1898], ["In", 0.75, 0.5, 0.1898], ["P", 0.125, 0.125, 0.1423], ["P", 0.375, 0.375, 0.1423], ["P", 0.125, 0.625, 0.1423], ["P", 0.375, 0.875, 0.1423], ["P", 0.625, 0.125, 0.1423], ["P", 0.875, 0.375, 0.1423], ["P", 0.625, 0.625, 0.1423], ["P", 0.875, 0.875, 0.1423], ["In", 0.0075, 0.9901, 0.0968], ["In", 0.2652, 0.2432, 0.0943], ["In", 0.0105, 0.49, 0.0961], ["In", 0.2593, 0.7434, 0.0966], ["In", 0.5073, 0.9925, 0.0924], ["In", 0.7527, 0.2473, 0.0941], ["In", 0.5072, 0.4936, 0.0931], ["In", 0.757, 0.7437, 0.0945], ["P", 0.1447, 0.3743, 0.0479], ["P", 0.3969, 0.1298, 0.043], ["P", 0.1403, 0.8721, 0.0504], ["P", 0.3819, 0.6229, 0.0479], ["P", 0.6367, 0.3731, 0.0419], ["P", 0.878, 0.1102, 0.0518], ["P", 0.6323, 0.8599, 0.0449], ["P", 0.888, 0.6158, 0.0494], ["In", 0.0226, 0.2258, 0.0134], ["In", 0.2529, 0.0079, 0.0049], ["In", 0.0232, 0.7363, 0.0066], ["In", 0.2479, 0.5163, 0.9992], ["In", 0.5402, 0.2311, 0.9903], ["In", 0.7584, 0.9892, 0.0015], ["In", 0.5068, 0.7347, 0.9954], ["In", 0.7939, 0.4754, 0.9997], ["Zr", 0.4458, 0.2148, 0.7634], ["O", 0.4513, 0.5661, 0.76], ["O", 0.554, 0.6047, 0.9554], ["Zr", 0.3612, 0.487, 0.8097], ["Zr", 0.8395, 0.0075, 0.6674], ["Zr", 0.2895, 0.6603, 0.7358], ["O", 0.6691, 0.6283, 0.7477], ["Zr", 0.6714, 0.5342, 0.5541], ["Zr", 0.9347, 0.3686, 0.9212], ["O", 0.7188, 0.9723, 0.563], ["O", 0.7862, 0.9199, 0.8104], ["Zr", 0.7231, 0.7301, 0.6938], ["O", 0.956, 0.2802, 0.7636], ["O", 0.1831, 0.8606, 0.7755], ["Zr", 0.8808, 0.6041, 0.8791], ["O", 0.6248, 0.5796, 0.4933], ["Zr", 0.4486, 0.3152, 0.5634], ["O", 0.3224, 0.7633, 0.6077], ["Si", 0.4012, 0.9374, 0.932], ["O", 0.5634, 0.791, 0.8074], ["Zr", 0.73, 0.2549, 0.7421], ["O", 0.3808, 0.3879, 0.5054], ["Si", 0.8951, 0.4639, 0.6854], ["Zr", 0.7061, 0.1335, 0.5722], ["O", 0.152, 0.0834, 0.6542], ["Zr", 0.1851, 0.6997, 0.5722], ["Si", 0.9032, 0.9801, 0.8232], ["O", 0.9974, 0.4273, 0.5556], ["O", 0.1166, 0.3117, 0.607], ["O", 0.7626, 0.6966, 0.5501], ["O", 0.9072, 0.3381, 0.9854], ["Zr", 0.6389, 0.3428, 0.838], ["O", 0.7108, 0.0931, 0.6388], ["O", 0.4601, 0.0587, 0.921], ["O", 0.2642, 0.2103, 0.9029], ["Zr", 0.4993, 0.4921, 0.913], ["O", 0.5885, 0.3861, 0.542], ["O", 0.868, 0.0739, 0.861], ["Zr", 0.9896, 0.6581, 0.731], ["Zr", 0.189, 0.5982, 0.9064], ["O", 0.1366, 0.6402, 0.9695], ["O", 0.109, 0.2943, 0.8178], ["O", 0.386, 0.9029, 0.8095], ["O", 0.4414, 0.8428, 0.8984], ["O", 0.9839, 0.9629, 0.7059], ["O", 0.374, 0.1516, 0.8248], ["Zr", 0.6785, 0.8213, 0.5833], ["O", 0.22, 0.5147, 0.7537], ["O", 0.5497, 0.1829, 0.5943], ["Zr", 0.4271, 0.8108, 0.659], ["O", 0.4563, 0.3638, 0.8508], ["O", 0.0673, 0.8179, 0.5896], ["O", 0.1377, 0.5516, 0.6022], ["O", 0.046, 0.6453, 0.8741], ["Zr", 0.9357, 0.2357, 0.8295], ["O", 0.2361, 0.8635, 0.5299], ["O", 0.4026, 0.7973, 0.7281], ["Zr", 0.1188, 0.7678, 0.828], ["O", 0.6493, 0.4532, 0.8848], ["Si", 0.897, 0.8758, 0.9334], ["O", 0.568, 0.4767, 0.6967], ["O", 0.3184, 0.0073, 0.5988], ["Zr", 0.2628, 0.0403, 0.5375], ["O", 0.4808, 0.3175, 0.9365], ["O", 0.8027, 0.3739, 0.7019], ["O", 0.7864, 0.9627, 0.9332], ["O", 0.284, 0.9273, 0.6754], ["O", 0.1024, 0.0448, 0.5703], ["O", 0.5937, 0.2092, 0.7886], ["Zr", 0.4156, 0.823, 0.5524], ["O", 0.6068, 0.1878, 0.8722], ["O", 0.9549, 0.9304, 0.5258], ["O", 0.8142, 0.2598, 0.899], ["O", 0.2431, 0.7396, 0.8763], ["O", 0.9321, 0.9976, 0.6102], ["O", 0.9028, 0.8536, 0.9857], ["Zr", 0.5034, 0.9057, 0.7547], ["O", 0.9928, 0.8797, 0.8332], ["O", 0.8499, 0.5174, 0.9369], ["O", 0.6626, 0.8536, 0.7351], ["O", 0.8465, 0.3731, 0.5024], ["O", 0.4225, 0.9773, 0.5197], ["O", 0.3022, 0.6742, 0.8021], ["Zr", 0.1721, 0.3315, 0.8767], ["O", 0.3327, 0.3407, 0.775], ["O", 0.5209, 0.8596, 0.6057], ["O", 0.0439, 0.6578, 0.7892], ["O", 0.1338, 0.7326, 0.7078], ["Si", 0.5788, 0.5256, 0.7455], ["O", 0.1812, 0.0167, 0.8537], ["O", 0.8514, 0.597, 0.6837], ["O", 0.1629, 0.1086, 0.4897], ["O", 0.4196, 0.4115, 0.6138], ["Zr", 0.1439, 0.9137, 0.715], ["O", 0.3591, 0.6326, 0.6756], ["O", 0.7818, 0.28, 0.8082], ["O", 0.1024, 0.4291, 0.923], ["O", 0.3248, 0.5174, 0.9385], ["Zr", 0.4323, 0.1999, 0.8846], ["O", 0.9294, 0.4293, 0.8604], ["Zr", 0.2694, 0.022, 0.8001], ["Zr", 0.118, 0.3741, 0.7574], ["Si", 0.0628, 0.4382, 0.6039], ["Si", 0.0122, 0.9351, 0.5725], ["O", 0.4082, 0.0545, 0.7513], ["Zr", 0.5388, 0.1141, 0.6597], ["Zr", 0.483, 0.5404, 0.6477], ["O", 0.1134, 0.6415, 0.513], ["O", 0.13, 0.2646, 0.7143], ["Zr", 0.4175, 0.7561, 0.8442], ["O", 0.7905, 0.4398, 0.582], ["Zr", 0.1276, 0.0655, 0.9116], ["O", 0.3363, 0.6783, 0.5318], ["O", 0.2642, 0.9699, 0.9376], ["O", 0.9661, 0.438, 0.6417], ["O", 0.5743, 0.7976, 0.5293], ["O", 0.8679, 0.2294, 0.5709], ["Zr", 0.0083, 0.1438, 0.7288], ["O", 0.4499, 0.5882, 0.86], ["O", 0.3707, 0.1418, 0.662], ["Zr", 0.7345, 0.1184, 0.9045], ["O", 0.2332, 0.483, 0.8544], ["O", 0.6512, 0.1487, 0.508], ["O", 0.0105, 0.9463, 0.9206], ["O", 0.1629, 0.0622, 0.748], ["O", 0.7692, 0.8478, 0.6475], ["O", 0.8037, 0.1135, 0.7243], ["O", 0.9417, 0.1617, 0.666], ["O", 0.5693, 0.7071, 0.6686], ["O", 0.9612, 0.0794, 0.7928], ["O", 0.5749, 0.6006, 0.5977], ["O", 0.3263, 0.2013, 0.541], ["O", 0.872, 0.7589, 0.9095], ["O", 0.5173, 0.9581, 0.6843], ["O", 0.1249, 0.1187, 0.9775], ["O", 0.675, 0.1312, 0.9675], ["Si", 0.8722, 0.3621, 0.5535], ["Zr", 0.0404, 0.1615, 0.615], ["O", 0.425, 0.8879, 0.9803], ["Zr", 0.7297, 0.767, 0.7923], ["O", 0.5735, 0.2183, 0.7081], ["O", 0.784, 0.6485, 0.8319], ["O", 0.9956, 0.4826, 0.7234], ["Si", 0.2827, 0.0461, 0.6464], ["O", 0.0357, 0.221, 0.8929], ["O", 0.8574, 0.7568, 0.7421], ["O", 0.615, 0.4245, 0.7783]]}, "structure_after_r2scan": {"lattice_angstrom": [[11.81, 0.0, 0.0], [0.0, 11.81, 0.0], [0.0, 0.0, 31.119]], "sites_fractional": [["In", 0.0067, 0.0027, 0.4707], ["In", 0.2508, 0.2562, 0.4756], ["In", 0.9952, 0.5125, 0.4823], ["In", 0.2231, 0.7292, 0.4751], ["In", 0.5227, 0.0304, 0.4754], ["In", 0.7332, 0.251, 0.4634], ["In", 0.4749, 0.4811, 0.4749], ["In", 0.6964, 0.7331, 0.4844], ["P", 0.1148, 0.3811, 0.4322], ["P", 0.3777, 0.1316, 0.4267], ["P", 0.1208, 0.8675, 0.4246], ["P", 0.368, 0.6245, 0.4276], ["P", 0.6094, 0.3783, 0.4218], ["P", 0.8727, 0.1228, 0.4261], ["P", 0.6233, 0.8795, 0.4304], ["P", 0.8608, 0.6318, 0.4348], ["In", 0.0005, 0.2523, 0.3809], ["In", 0.2511, 0.999, 0.3814], ["In", 0.9908, 0.7423, 0.3812], ["In", 0.2458, 0.4979, 0.3808], ["In", 0.4963, 0.2466, 0.3766], ["In", 0.7489, 0.9959, 0.3794], ["In", 0.4966, 0.7496, 0.3812], ["In", 0.7513, 0.503, 0.3819], ["P", 0.125, 0.125, 0.3321], ["P", 0.375, 0.375, 0.3321], ["P", 0.125, 0.625, 0.3321], ["P", 0.375, 0.875, 0.3321], ["P", 0.625, 0.125, 0.3321], ["P", 0.875, 0.375, 0.3321], ["P", 0.625, 0.625, 0.3321], ["P", 0.875, 0.875, 0.3321], ["In", 0.0, 0.0, 0.2846], ["In", 0.25, 0.25, 0.2846], ["In", 0.0, 0.5, 0.2846], ["In", 0.25, 0.75, 0.2846], ["In", 0.5, 0.0, 0.2846], ["In", 0.75, 0.25, 0.2846], ["In", 0.5, 0.5, 0.2846], ["In", 0.75, 0.75, 0.2846], ["P", 0.125, 0.375, 0.2372], ["P", 0.375, 0.125, 0.2372], ["P", 0.125, 0.875, 0.2372], ["P", 0.375, 0.625, 0.2372], ["P", 0.625, 0.375, 0.2372], ["P", 0.875, 0.125, 0.2372], ["P", 0.625, 0.875, 0.2372], ["P", 0.875, 0.625, 0.2372], ["In", 0.0, 0.25, 0.1898], ["In", 0.25, 0.0, 0.1898], ["In", 0.0, 0.75, 0.1898], ["In", 0.25, 0.5, 0.1898], ["In", 0.5, 0.25, 0.1898], ["In", 0.75, 0.0, 0.1898], ["In", 0.5, 0.75, 0.1898], ["In", 0.75, 0.5, 0.1898], ["P", 0.125, 0.125, 0.1423], ["P", 0.375, 0.375, 0.1423], ["P", 0.125, 0.625, 0.1423], ["P", 0.375, 0.875, 0.1423], ["P", 0.625, 0.125, 0.1423], ["P", 0.875, 0.375, 0.1423], ["P", 0.625, 0.625, 0.1423], ["P", 0.875, 0.875, 0.1423], ["In", 0.0018, 0.9953, 0.0964], ["In", 0.258, 0.2488, 0.0942], ["In", 0.0045, 0.4959, 0.0961], ["In", 0.2528, 0.7492, 0.0964], ["In", 0.5005, 0.9975, 0.0926], ["In", 0.7468, 0.2528, 0.0945], ["In", 0.5017, 0.4984, 0.0933], ["In", 0.7502, 0.7498, 0.0944], ["P", 0.1355, 0.3794, 0.0471], ["P", 0.3848, 0.1316, 0.0431], ["P", 0.1306, 0.8748, 0.0493], ["P", 0.373, 0.6266, 0.0479], ["P", 0.6278, 0.377, 0.0424], ["P", 0.87, 0.1157, 0.0517], ["P", 0.6223, 0.8654, 0.0443], ["P", 0.8791, 0.6201, 0.0492], ["In", 0.0091, 0.2356, 0.0122], ["In", 0.2385, 0.0135, 0.0036], ["In", 0.0082, 0.7433, 0.0053], ["In", 0.235, 0.5251, 0.9992], ["In", 0.5242, 0.2375, 0.9918], ["In", 0.7466, 0.9984, 0.0019], ["In", 0.4916, 0.7437, 0.9958], ["In", 0.7826, 0.4801, 0.0001], ["Zr", 0.4278, 0.2212, 0.7629], ["O", 0.4156, 0.5813, 0.7579], ["O", 0.5346, 0.6103, 0.9567], ["Zr", 0.3605, 0.4895, 0.8127], ["Zr", 0.8169, 0.0032, 0.6657], ["Zr", 0.2588, 0.6567, 0.7358], ["O", 0.6422, 0.6285, 0.7484], ["Zr", 0.6493, 0.5368, 0.555], ["Zr", 0.9109, 0.3747, 0.918], ["O", 0.6909, 0.9711, 0.5597], ["O", 0.7618, 0.9229, 0.8086], ["Zr", 0.691, 0.731, 0.6934], ["O", 0.9159, 0.2749, 0.7583], ["O", 0.1559, 0.867, 0.7764], ["Zr", 0.8552, 0.6134, 0.8798], ["O", 0.6179, 0.5782, 0.4925], ["Zr", 0.4212, 0.3137, 0.5637], ["O", 0.2952, 0.7619, 0.6068], ["Si", 0.382, 0.9438, 0.9313], ["O", 0.5327, 0.7928, 0.8056], ["Zr", 0.716, 0.2505, 0.74], ["O", 0.3521, 0.3818, 0.5043], ["Si", 0.8557, 0.4676, 0.6821], ["Zr", 0.688, 0.1323, 0.5707], ["O", 0.1304, 0.0919, 0.6496], ["Zr", 0.161, 0.6986, 0.5704], ["Si", 0.879, 0.9813, 0.8225], ["O", 0.9679, 0.4341, 0.5544], ["O", 0.0834, 0.3145, 0.6054], ["O", 0.7431, 0.6948, 0.5521], ["O", 0.8894, 0.3399, 0.9822], ["Zr", 0.6214, 0.3501, 0.8408], ["O", 0.6875, 0.0881, 0.6364], ["O", 0.4429, 0.0651, 0.9219], ["O", 0.2402, 0.2194, 0.9013], ["Zr", 0.4794, 0.4973, 0.9152], ["O", 0.5472, 0.4033, 0.5375], ["O", 0.8402, 0.0772, 0.8591], ["Zr", 0.9604, 0.6611, 0.73], ["Zr", 0.167, 0.5997, 0.9053], ["O", 0.1196, 0.6434, 0.9683], ["O", 0.0718, 0.3056, 0.8141], ["O", 0.3574, 0.9077, 0.809], ["O", 0.4203, 0.8501, 0.897], ["O", 0.9638, 0.9621, 0.703], ["O", 0.3549, 0.1602, 0.8242], ["Zr", 0.6557, 0.8216, 0.5829], ["O", 0.1747, 0.5152, 0.7433], ["O", 0.5327, 0.1878, 0.5916], ["Zr", 0.3959, 0.8089, 0.658], ["O", 0.4359, 0.3688, 0.8568], ["O", 0.0413, 0.8156, 0.5868], ["O", 0.1097, 0.5527, 0.6013], ["O", 0.0238, 0.6486, 0.8731], ["Zr", 0.9063, 0.2342, 0.8274], ["O", 0.2158, 0.8578, 0.5287], ["O", 0.3625, 0.8042, 0.7263], ["Zr", 0.0943, 0.768, 0.8274], ["O", 0.63, 0.4602, 0.8875], ["Si", 0.8785, 0.8855, 0.9336], ["O", 0.5353, 0.4712, 0.702], ["O", 0.2966, 0.0021, 0.5969], ["Zr", 0.2426, 0.0352, 0.5357], ["O", 0.4615, 0.3219, 0.9386], ["O", 0.7669, 0.372, 0.6969], ["O", 0.7662, 0.97, 0.9332], ["O", 0.2566, 0.9317, 0.673], ["O", 0.0776, 0.0419, 0.5666], ["O", 0.5781, 0.2293, 0.7862], ["Zr", 0.3941, 0.8184, 0.5519], ["O", 0.5838, 0.1925, 0.8711], ["O", 0.9301, 0.9253, 0.5227], ["O", 0.789, 0.2676, 0.8925], ["O", 0.2187, 0.7448, 0.8758], ["O", 0.9058, 0.9945, 0.607], ["O", 0.8889, 0.8649, 0.9858], ["Zr", 0.4711, 0.9058, 0.7531], ["O", 0.9687, 0.8825, 0.8334], ["O", 0.8322, 0.5247, 0.9375], ["O", 0.6317, 0.8547, 0.7343], ["O", 0.8387, 0.3615, 0.4979], ["O", 0.4017, 0.9713, 0.5174], ["O", 0.2703, 0.6732, 0.8022], ["Zr", 0.1483, 0.3364, 0.872], ["O", 0.3266, 0.3527, 0.7754], ["O", 0.4973, 0.853, 0.6055], ["O", 0.016, 0.6611, 0.7874], ["O", 0.1035, 0.7374, 0.7074], ["Si", 0.5438, 0.5345, 0.7484], ["O", 0.1554, 0.0358, 0.8518], ["O", 0.8097, 0.5984, 0.6794], ["O", 0.1483, 0.1024, 0.4862], ["O", 0.3958, 0.4086, 0.6149], ["Zr", 0.1229, 0.913, 0.7147], ["O", 0.3301, 0.6314, 0.6747], ["O", 0.7602, 0.3001, 0.806], ["O", 0.0798, 0.4335, 0.9183], ["O", 0.3043, 0.5229, 0.9377], ["Zr", 0.4093, 0.207, 0.8857], ["O", 0.8978, 0.4471, 0.8602], ["Zr", 0.2453, 0.0298, 0.7989], ["Zr", 0.0721, 0.3832, 0.7535], ["Si", 0.0319, 0.4417, 0.6029], ["Si", 0.9869, 0.9328, 0.5697], ["O", 0.3854, 0.06, 0.751], ["Zr", 0.5168, 0.112, 0.6581], ["Zr", 0.4562, 0.5362, 0.6503], ["O", 0.0976, 0.6373, 0.5107], ["O", 0.0992, 0.2688, 0.7133], ["Zr", 0.3882, 0.761, 0.844], ["O", 0.7556, 0.4179, 0.5763], ["Zr", 0.1076, 0.0756, 0.9112], ["O", 0.318, 0.6733, 0.5321], ["O", 0.2452, 0.977, 0.9355], ["O", 0.9316, 0.4438, 0.6394], ["O", 0.5534, 0.7904, 0.5292], ["O", 0.8552, 0.2227, 0.5676], ["Zr", 0.9851, 0.1415, 0.7257], ["O", 0.4325, 0.5974, 0.8617], ["O", 0.3497, 0.1437, 0.6575], ["Zr", 0.7107, 0.1248, 0.9045], ["O", 0.2194, 0.4839, 0.853], ["O", 0.6366, 0.1501, 0.5067], ["O", 0.9887, 0.9585, 0.9192], ["O", 0.1394, 0.0661, 0.746], ["O", 0.7413, 0.8465, 0.6466], ["O", 0.7812, 0.1053, 0.7217], ["O", 0.9174, 0.158, 0.6631], ["O", 0.5363, 0.7041, 0.6706], ["O", 0.9355, 0.0805, 0.7914], ["O", 0.5545, 0.5936, 0.6012], ["O", 0.3037, 0.1966, 0.5414], ["O", 0.8542, 0.7679, 0.9105], ["O", 0.4878, 0.9575, 0.6826], ["O", 0.1108, 0.1269, 0.9766], ["O", 0.6615, 0.1418, 0.9674], ["Si", 0.8524, 0.3547, 0.5495], ["Zr", 0.0131, 0.1609, 0.6111], ["O", 0.404, 0.8932, 0.9795], ["Zr", 0.7001, 0.7718, 0.7918], ["O", 0.555, 0.2111, 0.7068], ["O", 0.7565, 0.6591, 0.833], ["O", 0.9497, 0.4859, 0.7218], ["Si", 0.2592, 0.0486, 0.6434], ["O", 0.01, 0.2275, 0.8898], ["O", 0.8273, 0.7572, 0.7404], ["O", 0.5543, 0.4538, 0.7909]]}, "definitions": "The barrier for holes is the channel's valence edge less the insulator's, and that for electrons is the insulator's conduction edge less the channel's. By our own rule, the glass's valence edge passes over one filled level for every 20 anions, which in oxides usually puts it 0.2 to 0.7 eV under the highest, and with nitrogen can put it further. Its conduction edge passes over up to as many empty levels that are spread over fewer than ten atoms.", "run_times": ["r²SCAN and HSE06 on the channel's crystal in our DFT code (8 atoms): 28 s on 16 vCPUs (AMD EPYC).", "melt, quench and vibrations of the glass with PET-MAD, 6 runs (105 atoms): 1,976 to 2,163 s each on 4 vCPUs (AMD EPYC).", "r²SCAN relaxation of the glass in our DFT code, 6 runs (105 atoms): 172 to 545 s each on 16 vCPUs (AMD EPYC, Intel Xeon).", "levels of the glass in our DFT code, once with HSE06 and twice with dielectric-dependent PBE0, 6 runs (105 atoms): 219 to 463 s each on 16 vCPUs (AMD EPYC, Intel Xeon).", "melt and quench of the insulator on the channel with PET-MAD, 10 runs (235 atoms): 772 to 1,192 s each on 16 vCPUs (AMD EPYC, Intel Xeon).", "r²SCAN relaxation of the stack in our DFT code, 10 runs (235 atoms): 245 to 734 s each on 16 vCPUs (AMD EPYC, Intel Xeon)."]}